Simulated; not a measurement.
{"formula": "Ti2V2GeSi", "space_group": "P4mm", "property": "relaxed structure and formation energy", "method": {"name": "r²SCAN", "program": "dft", "known_error": "On alloys and other crystals with few anions or none in our tests, it missed measured formation enthalpies by 0.05 eV per atom and volumes by 1.5% on average. Its competing phases and elements may have used any of our builds. Put on one zero, their energies agreed within 0.13 meV per atom in nine of ten, but about one magnetic run in fifty ended in another state."}, "notes": ["A learned potential took the relaxation's first steps, and DFT finished it. No distortion of lower symmetry was looked for, except any that an order of spins or orbitals brings, so the crystal may be unstable against one.", "The hull is built from a list of measured and predicted phases of these elements, in the same method. Most of those were relaxed by a learned potential and then loosely by DFT, which in a few left the potential's cell as it was.", "In our tests the cohesive energies of 22 transition metals missed by 0.4 eV per atom on average, and a compound carries its elements' errors in proportion.", "The states at the Fermi level are averaged over about 0.1 eV.", "A label such as Ti1 counts that element's sites, in the structure's order.", "Our list of phases has no other structure of this formula, so none was compared."], "caution": "Some of these results are doubtful; see the notes after them.", "structure": {"cell": {"a": 3.547, "c": 6.988}, "sites": [["Ti", "1a", 0, 0, 0], ["Ti", "1b", 0.5, 0.5, 0.2761], ["V", "2c", 0.5, 0, 0.6464], ["Ge", "1a", 0, 0, 0.3784], ["Si", "1b", 0.5, 0.5, 0.9041]], "relaxed_in": "r²SCAN", "before_relaxation": {"source": "a calculated one from the Open Quantum Materials Database", "space_group": "P4mm", "cell": {"a": 3.545, "c": 7.021}, "sites": [["Ti", "1a", 0, 0, 0], ["Ti", "1b", 0.5, 0.5, 0.2741], ["V", "2c", 0.5, 0, 0.646], ["Ge", "1a", 0, 0, 0.3769], ["Si", "1b", 0.5, 0.5, 0.9039]]}}, "values": {"formation_energy_eV_per_atom": -0.675, "energy_above_hull_meV_per_atom": 0, "cohesive_energy_eV_per_atom": 5.22, "band_gap_eV": 0.0, "states_at_fermi_level_per_eV_per_atom": 0.55, "unenhanced_sommerfeld_coefficient_mJ_per_K2_per_mol_of_atoms": 1.3, "density_g_per_cm3": 5.63, "volume_Å3_per_atom": 14.65, "magnetic_order": "none", "list_of_orders": [{"order": "spins opposed in all of the V–V pairs at 2.51 Å (0.4 μB on V)", "energy_meV_per_magnetic_atom": -1.6}, {"order": "no moments", "energy_meV_per_magnetic_atom": 0}], "dimensions_of_bonding": 3, "is_polar": true, "nearest_neighbours_Å": {"V–V": 2.51, "V–Si": 2.53, "V–Ge": 2.58, "Ti–Si": 2.6}, "neighbours": {"Ti1": "4 Si at 2.60 Å, 1 Ge at 2.64 Å, 4 V at 3.04 Å and 4 Ti at 3.16 Å", "Ti2": "1 Si at 2.60 Å, 4 Ge at 2.61 Å, 4 V at 3.14 Å and 4 Ti at 3.16 Å", "V": "4 V at 2.51 Å, 2 Si at 2.53 Å, 2 Ge at 2.58 Å and 4 Ti (2 at 3.04 and 2 at 3.14 Å)", "Ge": "4 V at 2.58 Å and 5 Ti (4 at 2.61 and 1 at 2.64 Å)", "Si": "4 V at 2.53 Å and 5 Ti at 2.60 Å"}, "shortest_distances_of_other_pairs_Å": {"Ge–Ge": 3.55, "Si–Si": 3.55}, "lowest_mixture_of_other_formulas": [{"formula": "Ti5Ge3", "space_group": "P6_3/mcm", "share_of_atoms": 0.267, "formation_energy_eV_per_atom": -0.75, "structure_is_from": "the Materials Project"}, {"formula": "V3Si", "space_group": "Pm-3n", "share_of_atoms": 0.267, "formation_energy_eV_per_atom": -0.509, "structure_is_from": "the Materials Project"}, {"formula": "Ti3V2Si3", "space_group": "P6_3/mcm", "share_of_atoms": 0.267, "formation_energy_eV_per_atom": -0.799, "structure_is_from": "the Materials Project"}, {"formula": "TiVGe", "space_group": "P4/nmm", "share_of_atoms": 0.2, "formation_energy_eV_per_atom": -0.633, "structure_is_by_analogy": true}], "energy_above_that_mixture_meV_per_atom": 0}, "notes_on_the_results": {"notes": ["In a separate calculation of its elastic constants at 0 K, a strain lowered the structure's energy, so it came out mechanically unstable. These values are for it undistorted.", "The formation energy is relative to ω-Ti (lower in r²SCAN than its usual form), bcc V, diamond Ge and diamond Si.", "The relaxed crystal is itself among the listed phases, one from OQMD.", "No state is clearly lower than this one, of those found from nine collinear starts. The list's distances and energies, per V, are from rougher runs with fewer k-points, on the structure relaxed from parallel spins. With the two compared states relaxed and with the full k-points, the lowest of them lies 0.1 meV per V below this state, which is too little to count."]}, "run_times": {"relaxation_and_ground_state": ["The learned potential PET-OMat, first guess at the structure, which DFT may not use (6 atoms): 9 s on 4 vCPUs (AMD EPYC).", "r²SCAN single point, 15 runs: from 6 s (6 atoms, 400 k-points, light settings) to 28 s (12 atoms, 192 k-points, spin-polarised, light settings) on 4 vCPUs (AMD EPYC), summing to 3.4 min.", "r²SCAN single point, 3 runs (12 atoms, spin-polarised): from 12 s (250 k-points, light settings) to 28 s (512 k-points) on 16 vCPUs (AMD EPYC), summing to 61 s.", "r²SCAN relaxation, 2 runs (6 atoms, 432 k-points, spin-polarised, 5 steps): 9 to 10 s each on 16 vCPUs (AMD EPYC).", "r²SCAN single point with band energies (6 atoms, 486 k-points, bands at 242 k-points): 15 s on 4 vCPUs (AMD EPYC).", "Together these used 37 vCPU-minutes."]}}